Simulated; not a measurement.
{"formula": "FeB", "space_group": "Pnma", "property": "the elastic constants, and the bulk, shear and Young's moduli", "method": {"name": "small strains, starting from the crystal as relaxed in MS2", "program": "VASP 6.6.1", "run_in": "MS2", "as_run": ["VASP strained the relaxed crystal, in MS2."], "in_general": "The cell is strained slightly along each independent direction, its atoms are relaxed, and the elastic constants are read from the stresses, in the ground state's own method and magnetic order. The moduli are Hill's means for a dense polycrystal at 0 K. They say how a perfect crystal gives at first, and nothing of when it yields or breaks. Our DFT code, VASP or ABINIT gives the forces and stresses, and our own scripts fit the constants to them. Outside our DFT code they also relax the atoms, and they correct VASP's stress for its cutoff.", "caveats": ["In our tests on magnetic metals, MS2's runs in VASP on one structure settled in states up to 0.17 eV per atom apart."]}, "notes": ["VASP strained the relaxed crystal, in MS2."], "values": {"bulk_modulus_in_GPa": 260, "shear_modulus_in_GPa": 177, "Young's_modulus_in_GPa": 433}, "structure": {"cell": {"a": 5.413, "b": 2.943, "c": 3.978}, "sites": [["Fe", "4c", 0.1782, 0.25, 0.1218], ["B", "4c", 0.0424, 0.25, 0.618]], "relaxed_in": "MS2", "starting_structure": "a measured one from the Crystallography Open Database"}, "notes_on_the_results": {"notes": ["Elastic constants in GPa (atoms relaxed under strains of about 2%, x along a and y in the plane of a and b): C₁₁ = 412, C₁₂ = 204, C₁₃ = 121, C₂₂ = 479, C₂₃ = 162, C₃₃ = 487, C₄₄ = 212, C₅₅ = 171, C₆₆ = 229.", "A polycrystal, by Hill's mean: bulk modulus 260 GPa, shear modulus 177 GPa, Young's modulus 433 GPa, Poisson's ratio 0.22."]}, "run_times": {"this_calculation": ["The learned potential PET-OMat, finite-difference Hessian to precondition DFT's relaxation, 7 runs (8 atoms): 13 s each on 4 vCPUs (AMD EPYC), summing to 91 s.", "VASP, MS2 relaxation in a fixed cell for the elastic constants, 7 runs (8 atoms, 5,083 k-points, spin-polarised): from 44 min (4 steps) to 2.5 h (3 steps) on 32 vCPUs, summing to 13 h.", "Together these used 419 vCPU-hours."]}}